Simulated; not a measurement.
{"formula": "Gd6BCl12", "space_group": "R-3", "property": "relaxed structure and formation energy", "method": {"name": "r²SCAN+rVV10", "program": "dft", "known_error": "On compounds with a large volume per atom in our tests, it missed measured formation enthalpies by 0.06 eV per atom and volumes by 1.7% on average. Its competing phases and elements may have used any of our builds. Put on one zero, their energies agreed within 0.13 meV per atom in nine of ten, but about one magnetic run in fifty ended in another state."}, "notes": ["A learned potential took the relaxation's first steps, and DFT finished it. No distortion of lower symmetry was looked for, except any that an order of spins or orbitals brings, so the crystal may be unstable against one.", "The hull is built from a list of measured and predicted phases of these elements, in the same method. Most of those were relaxed by a learned potential and then loosely by DFT, which in a few left the potential's cell as it was.", "A label such as Cl1 counts that element's sites, in the structure's order.", "Our list of phases has no other structure of this formula, so none was compared.", "r²SCAN+rVV10 can choose the wrong magnetic order, or give one to a crystal that really has none."], "caution": "Some of these results are doubtful; see the notes after them.", "structure": {"cell": {"a": 14.123, "c": 8.905}, "sites": [["Gd", "18f", 0.0421, 0.1646, 0.8219], ["B", "3a", 0, 0, 0], ["Cl", "18f", 0.0313, 0.5865, 0.6643], ["Cl", "18f", 0.048, 0.1859, 0.3408]], "relaxed_in": "r²SCAN+rVV10", "before_relaxation": {"source": "a guess, made by putting other elements into another crystal's structure, and relaxing or resizing it with learned potentials", "space_group": "R-3", "cell": {"a": 14.154, "c": 9.375}, "sites": [["Gd", "18f", 0.0419, 0.1658, 0.8338], ["B", "3a", 0, 0, 0], ["Cl", "18f", 0.0273, 0.5829, 0.6633], ["Cl", "18f", 0.0452, 0.1772, 0.3295]]}}, "values": {"formation_energy_eV_per_atom": -2.332, "energy_above_hull_meV_per_atom": 21, "cohesive_energy_eV_per_atom": 4.85, "band_gap_eV": 0.11, "gap_is_direct": false, "least_direct_gap_eV": 0.32, "density_g_per_cm3": 4.47, "volume_Å3_per_atom": 26.99, "magnetic_order": "ferromagnetic", "kind_of_order_is_decided_in_this_method": false, "net_moment_μB_per_formula_unit": 43.0, "dimensions_of_bonding": 3, "is_polar": false, "nearest_neighbours_Å": {"Gd–B": 2.63, "Gd–Cl": 2.66}, "neighbours": {"Gd": "1 B at 2.63 Å and 5 Cl at 2.66 to 2.83 Å [GdBCl₅ octahedron, angles 80 to 100°]", "B": "6 Gd at 2.63 Å", "Cl1": "3 Gd (1 at 2.76, 1 at 2.78 and 1 at 2.83 Å)", "Cl2": "2 Gd at 2.66 and 2.67 Å (86° apart)"}, "shortest_distances_of_other_pairs_Å": {"Gd–Gd": 3.62}, "lowest_mixture_of_other_formulas": [{"formula": "GdCl3", "space_group": "P6_3/m", "share_of_atoms": 0.632, "formation_energy_eV_per_atom": -2.69, "structure_is_from": "the Materials Project"}, {"formula": "Gd3BCl3", "space_group": "I4_132", "share_of_atoms": 0.368, "formation_energy_eV_per_atom": -1.774, "structure_is_by_analogy": true}], "energy_above_that_mixture_meV_per_atom": 21}, "notes_on_the_results": {"notes": ["Through its 5 Cl, Gd shares an edge with 1 Gd, and corners with 6 Gd (Gd–Cl–Gd 86 to 173°). That count leaves out B.", "The formation energy is relative to ferromagnetic hcp Gd, α-rhombohedral B and Cl₂ molecules.", "The magnetic order is undecided, since the lowest states are too close to rank with confidence.", "The gap depends on the order: in r²SCAN+rVV10 and on the same k-points, another state, with opposed spins and no net moment, has a gap that is 0.09 eV wider.", "The band gap is indirect, from the zone-boundary point k = (0, 1, 0.5) to a point near k = (0.46, 0.15, 0.12). Both edges of the gap belong to the majority spin. The least direct gap within one spin lies at a point near k = (0.46, 0.15, 0.12). Here k is in the reciprocal axes of the conventional cell.", "In r²SCAN+rVV10, a gap as narrow as this crystal's is often half the real one, or less."]}, "run_times": {"relaxation_and_ground_state": ["The learned potential PET-OMat, first guess at the structure, which DFT may not use (19 atoms): 14 s on 4 vCPUs (AMD EPYC).", "r²SCAN+rVV10 single point, 21 runs (spin-polarised): from 6 s (19 atoms, 3×3×3 k-mesh, light settings) to 69 s (38 atoms, 64 k-points) on 16 vCPUs, summing to 6.2 min.", "r²SCAN+rVV10 relaxation (19 atoms, 80 k-points, spin-polarised, 7 steps): 24 s on 16 vCPUs (AMD EPYC).", "r²SCAN+rVV10 single point with band energies, 3 runs (19 atoms, 128 k-points, spin-polarised): from 19 s (bands at 23 k-points) to 28 s (bands at 41 k-points) on 16 vCPUs (AMD EPYC), summing to 71 s.", "Together these used 2.1 vCPU-hours."]}}